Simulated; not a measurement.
{"formula": "YSc5Pd4", "space_group": "P4/mmm", "property": "magnetic moments under pressure", "method": {"name": "r²SCAN, from cells of slightly less and more volume with the shape and atoms relaxed, at 0 K", "program": "dft", "known_error": "In our tests of r²SCAN on three strongly magnetic metals, the net moment's fall with pressure was within 12% of the measured one in two of them, but three times too small in YFe₂, and in 29 crystals whose d ln m/d ln V was 1 or more, another meta-GGA found no magnetic order in half, and typically differed by a factor of two in the rest."}, "caution": "Some of these results are doubtful; see the notes after them.", "structure": {"cell": {"a": 3.314, "c": 18.256}, "sites": [["Y", "1a", 0, 0, 0], ["Sc", "1d", 0.5, 0.5, 0.5], ["Sc", "2h", 0.5, 0.5, 0.1427], ["Sc", "2h", 0.5, 0.5, 0.3204], ["Pd", "2g", 0, 0, 0.2307], ["Pd", "2g", 0, 0, 0.4099]], "relaxed_in": "r²SCAN", "starting_structure": "a calculated one from the Alexandria database"}, "values": {"log_moment_slope_with_log_volume": -1.08, "hydrostatic_bulk_modulus_GPa": 87.1}, "ground_state": {"method": "r²SCAN", "program": "dft", "energy_above_hull_meV_per_atom": 65, "magnetic_order": "antiferromagnetic"}, "notes_on_the_results": {"notes": ["With 2% less and more volume (steps of 0.02 in ln V), and the shape and atoms relaxed, in the same magnetic order, the pressure changes by +1.81 and −1.67 GPa, which is a bulk modulus of 87.1 GPa. Each 1% of volume changes a by 0.31% and c by 0.39%.", "The integral of the spin density's size, which is 0.10 μB per atom, changes by +1.96% when squeezed and by −2.38% when stretched, so d ln m/d ln V is −1.08.", "Its elastic constants didn't settle whether the structure is mechanically stable, and these results are for it with its symmetry kept.", "The remaining notes are on the crystal's structure and ground state.", "DFT often gives a metal weak moments that the real one lacks, so this one's may not be real.", "In its magnetic order, a distortion strains the crystal by up to 0.2%, which is averaged out in the structure that is given."]}, "run_times": {"this_property": ["r²SCAN relaxation in a fixed cell, 8 runs (40 atoms, 120 k-points, spin-polarised): from 3.7 min (1 step) to 16 min (4 steps) on 16 vCPUs (Intel Xeon), summing to 75 min."]}}